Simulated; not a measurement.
{"formula": "Ca4Ni13C4", "space_group": "Cmmm", "property": "relaxed structure and formation energy", "method": {"name": "r²SCAN", "program": "dft", "known_error": "On magnetic metals in our tests, it missed measured formation enthalpies by 0.08 eV per atom and volumes by 2% on average. Its competing phases and elements may have used any of our builds. Put on one zero, their energies agreed within 0.13 meV per atom in nine of ten, but about one magnetic run in fifty ended in another state."}, "notes": ["A learned potential took the relaxation's first steps, and DFT finished it. No distortion of lower symmetry was looked for, except any that an order of spins or orbitals brings, so the crystal may be unstable against one.", "The hull is built from a list of measured and predicted phases of these elements, in the same method. Most of those were relaxed by a learned potential and then loosely by DFT, which in a few left the potential's cell as it was.", "In our tests the cohesive energies of 22 transition metals missed by 0.4 eV per atom on average, and a compound carries its elements' errors in proportion.", "The states at the Fermi level are averaged over about 0.1 eV.", "A label such as Ca1 counts that element's sites, in the structure's order.", "The formation energy is relative to fcc Ca, ferromagnetic fcc Ni and graphite.", "Our list of phases has no other structure of this formula, so none was compared."], "caution": "Some of these results are doubtful; see the notes after them.", "values": {"formation_energy_eV_per_atom": -0.132, "energy_above_hull_meV_per_atom": 17, "cohesive_energy_eV_per_atom": 4.86, "band_gap_eV": 0.0, "states_at_fermi_level_per_eV_per_atom": 0.53, "unenhanced_sommerfeld_coefficient_mJ_per_K2_per_mol_of_atoms": 1.25, "density_g_per_cm3": 6.04, "volume_Å3_per_atom": 12.72, "magnetic_order": "antiferromagnetic", "kind_of_order_is_decided_in_this_method": false, "net_moment_μB_per_formula_unit": 0.0, "dimensions_of_bonding": 3, "is_polar": false, "nearest_neighbours_Å": {"C–C": 1.34, "Ni–C": 1.87, "Ni–Ni": 2.39, "Ca–C": 2.69, "Ca–Ni": 2.7}, "neighbours": {"Ca1": "4 C at 2.69 Å and 11 Ni at 2.70 to 3.18 Å", "Ca2": "14 Ni at 2.70 to 3.04 Å", "Ni1": "8 Ni (4 at 2.39 and 4 at 2.46 Å) and 4 Ca at 3.01 Å [icosahedron]", "Ni2": "2 C at 1.94 Å (180° apart), 8 Ni at 2.69 Å and 4 Ca (2 at 2.99 and 2 at 3.18 Å)", "Ni3": "7 Ni (2 at 2.39, 4 at 2.42 and 1 at 2.82 Å) and 3 Ca at 2.70 Å", "Ni4": "2 C at 1.87 and 1.90 Å (159° apart), 5 Ni at 2.51 to 2.69 Å and 4 Ca (2 at 2.76 and 2 at 2.89 Å)", "Ni5": "1 C at 1.87 Å, 8 Ni at 2.42 to 2.69 Å and 4 Ca (2 at 3.04 and 2 at 3.06 Å)", "C1": "6 Ni (4 at 1.87 and 2 at 1.94 Å) [CNi₆ octahedron]", "C2": "1 C at 1.34 Å, 2 Ni at 1.90 Å and 4 Ca at 2.69 Å"}, "shortest_distances_of_other_pairs_Å": {"Ca–Ca": 3.47}, "lowest_mixture_of_other_formulas": [{"formula": "Ca2Ni7", "space_group": "R-3m", "share_of_atoms": 0.429, "formation_energy_eV_per_atom": -0.105, "structure_is_from": "the Materials Project"}, {"formula": "CaNiC2", "space_group": "Cc", "share_of_atoms": 0.381, "formation_energy_eV_per_atom": -0.273, "structure_is_from": "our own calculations"}, {"formula": "Ni", "share_of_atoms": 0.191}], "energy_above_that_mixture_meV_per_atom": 17}, "structure": {"cell": {"a": 11.686, "b": 11.804, "c": 3.873}, "sites": [["Ca", "4g", 0.1485, 0, 0], ["Ca", "4i", 0, 0.3046, 0], ["Ni", "2c", 0.5, 0, 0.5], ["Ni", "4e", 0.25, 0.25, 0], ["Ni", "4g", 0.3796, 0, 0], ["Ni", "8q", 0.1076, 0.1772, 0.5], ["Ni", "8q", 0.18, 0.3923, 0.5], ["C", "4f", 0.25, 0.25, 0.5], ["C", "4j", 0, 0.0569, 0.5]], "relaxed_in": "r²SCAN", "before_relaxation": {"source": "a calculated one from the Alexandria database", "space_group": "Cmmm", "cell": {"a": 11.774, "b": 11.898, "c": 3.898}, "sites": [["Ca", "4g", 0.1489, 0, 0], ["Ca", "4i", 0, 0.3057, 0], ["Ni", "2c", 0.5, 0, 0.5], ["Ni", "4e", 0.25, 0.25, 0], ["Ni", "4g", 0.3791, 0, 0], ["Ni", "8q", 0.1076, 0.177, 0.5], ["Ni", "8q", 0.1803, 0.3915, 0.5], ["C", "4f", 0.25, 0.25, 0.5], ["C", "4j", 0, 0.0567, 0.5]]}}, "notes_on_the_results": {"notes": ["Through its 4 C, Ca1 shares a face with 1 Ca, and edges with 4 Ca. That count leaves out Ni.", "The relaxed crystal is itself among the listed phases, one from Alexandria.", "The magnetic order is undecided, since the lowest states are too close to rank with confidence. DFT often gives a metal weak moments that the real one lacks, so this one's may not be real."]}, "run_times": {"relaxation_and_ground_state": ["The learned potential PET-OMat, first guess at the structure, which DFT may not use (21 atoms): 14 s on 4 vCPUs (AMD EPYC).", "r²SCAN single point, 2 runs (21 atoms): 29 s (108 k-points, light settings) and 44 s (40 k-points, spin-polarised) on 4 vCPUs (Intel Xeon).", "r²SCAN single point, 33 runs (spin-polarised): from 21 s (21 atoms, 108 k-points, light settings) to 1.8 min (42 atoms, 162 k-points) on 16 vCPUs, summing to 29 min.", "r²SCAN relaxation, 2 runs (spin-polarised): 53 s (21 atoms, 160 k-points, 5 steps) and 2.9 min (42 atoms, 162 k-points, 4 steps) on 16 vCPUs (Intel Xeon).", "r²SCAN single point, 10 runs (42 atoms, spin-polarised, light settings): from 4.3 min (54 k-points) to 13 min (75 k-points) on 16 vCPUs (Intel Xeon), summing to 79 min.", "r²SCAN single point with band energies (42 atoms, 162 k-points, bands at 87 k-points, spin-polarised): 4.9 min on 16 vCPUs (Intel Xeon).", "Together these used 31 vCPU-hours."]}}